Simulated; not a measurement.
{"formula": "Ce2Rh2Ga", "space_group": "C2/c", "property": "plasma frequency and Fermi velocity", "method": {"name": "r²SCAN", "program": "The DFT code and BoltzTraP2 26.3.1", "known_error": "In our tests on 28 metals, its plasma frequencies missed the measured ones by 13% in the median and were mostly too high, most of all in the magnets Fe and FeSn, at 1.7 and 2.6 times the measured."}, "notes": ["BoltzTraP2 interpolated the bands from 6343 irreducible k-points. The sums over the Fermi surface are at 300 K, without spin–orbit coupling. The plasma frequency is Drude's, unscreened. All electrons are taken to have one mean free path λ, which isn't calculated. Correlations that make electrons heavier are left out.", "These are the figures of the magnetic order that is given, and can change much with that order.", "Where Ce's 4f states lie at the Fermi level, their correlation can make the real velocity and plasma frequency far lower.", "The remaining notes are on the crystal's structure and ground state.", "r²SCAN leaves the 4f electron of trivalent Ce at the Fermi level, which can make an insulator a metal. A partly filled 4f shell has several states in r²SCAN, and a calculation can end in one that is up to 0.1 eV per atom above the lowest.", "r²SCAN can give a metal moments that are too large, or that the real one lacks, and can choose the wrong order."], "caution": "The crystal's structure or ground state is in some doubt; see the notes after the results.", "values": {"plasma_frequency_eV": 2.11, "rms_fermi_velocity_1e5_m_per_s": 1.75, "resistivity_times_mean_free_path_1e-16_ohm_m2": 24.6, "lowest_plasma_frequency_eV": 2.01, "highest_plasma_frequency_eV": 2.29, "resistivity_times_mean_free_path_along_best_axis_1e-16_ohm_m2": 21.2, "resistivity_times_mean_free_path_along_worst_axis_1e-16_ohm_m2": 27.9, "spin_polarisation_of_current_percent": -48}, "structure": {"cell": {"a": 10.109, "b": 5.401, "c": 7.979, "beta": 106.43}, "sites": [["Ce", "8f", 0.1464, 0.1639, 0.1467], ["Rh", "8f", 0.1309, 0.3627, 0.5149], ["Ga", "4e", 0, 0.6487, 0.25]], "relaxed_in": "r²SCAN", "starting_structure": "a calculated one from the Open Quantum Materials Database"}, "ground_state": {"method": "r²SCAN", "program": "dft", "energy_above_hull_meV_per_atom": 23, "magnetic_order": "ferromagnetic", "kind_of_order_is_decided_in_this_method": false}, "notes_on_the_results": {"notes": ["The plasma frequency is 2.29 eV at 5° from the normal to the bc plane, 2.03 along b and 2.01 at 5° from c, with a root mean square of 2.11.", "The resistivity times λ is 21.2 × 10⁻¹⁶ Ω m² at 3° from the normal to the bc plane, 25.5 at 3° from c and 27.9 along b, with a harmonic mean of 24.6.", "The mean plasma frequency is 1.08 eV for the majority spin and 1.82 eV for the minority spin, which add in squares. In these sums the two spins have 0.85 and 0.32 states per eV and atom, with root-mean-square velocities of 1.05 and 2.89 × 10⁵ m/s. With one relaxation time, the current's spin polarisation is 48%, in favour of the minority spin.", "The remaining notes are on the crystal's structure and ground state.", "The magnetic order is undecided, since the lowest states are too close to rank with confidence."]}, "run_times": {"this_property": ["r²SCAN single point with band energies, 25 runs (10 atoms, 400 k-points, spin-polarised): from 42 s (bands at 529 k-points) to 81 s (bands at 447 k-points) on 16 vCPUs (AMD EPYC), summing to 24 min.", "BoltzTraP2, band interpolation and Boltzmann transport, 4 runs (10 atoms): from 5 s (19 bands, 277 irreducible k-points) to 28 s (19 bands, 2,235 irreducible k-points) on 4 vCPUs (AMD EPYC), summing to 47 s.", "BoltzTraP2, band interpolation and Boltzmann transport (10 atoms, 19 bands, 6,343 irreducible k-points): 2.2 min on 32 vCPUs (AMD EPYC).", "Together these used 7.5 vCPU-hours."]}}